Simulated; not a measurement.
{"formula": "Tl2SrFeCl6", "space_group": "P2_1/c", "property": "Bader charges", "method": {"name": "r²SCAN+U+rVV10 (U = 2.5 eV on Fe), with Bader's analysis of the density", "program": "our DFT code", "known_error": "In our tests on over 100 crystals, our DFT code's and VASP's mean charges of an element differed by 0.01 e in the median, and by about 0.3 e at most, in perchlorates, where our DFT code's match a calculation with all the electrons."}, "notes": ["A Bader charge is not an oxidation state: in a salt it's usually smaller, and in an alloy it also counts how the atoms share the space.", "Our own script averages the atoms' charges, and gives any maximum of the density on a bond between two like atoms of a non-metal or metalloid to those atoms.", "The values leave out spin–orbit coupling.", "The remaining notes are on the crystal's structure and ground state.", "In our tests on five chlorides and bromides, the gap in r²SCAN with a U was up to 1.5 eV too narrow.", "r²SCAN+U+rVV10 can choose the wrong magnetic order, or give one to a crystal that really has none."], "caution": "The crystal's structure or ground state is in some doubt; see the notes after the results.", "values": {"mean_charges_e": {"Tl": 0.76, "Sr": 1.62, "Fe": 1.39, "Cl": -0.75}, "mean_basin_volumes_Å3": {"Tl": 31.2, "Sr": 18.1, "Fe": 10.9, "Cl": 30.6}}, "structure": {"cell": {"a": 7.06, "b": 7.478, "c": 12.612, "beta": 124.29}, "sites": [["Tl", "4e", 0.2691, 0.0681, 0.749], ["Sr", "2a", 0, 0, 0], ["Fe", "2d", 0.5, 0, 0.5], ["Cl", "4e", 0.1824, 0.0151, 0.2661], ["Cl", "4e", 0.2452, 0.678, 0.0383], ["Cl", "4e", 0.3685, 0.2167, 0.0395]], "relaxed_in": "r²SCAN+U+rVV10 (U = 2.5 eV on Fe)", "starting_structure": "a calculated one from the Alexandria database"}, "ground_state": {"method": "r²SCAN+U+rVV10", "program": "our DFT code", "energy_above_hull_meV_per_atom": 45, "magnetic_order": "antiferromagnetic", "kind_of_order_is_decided_in_this_method": false}, "notes_on_the_results": {"notes": ["The remaining notes are on the crystal's structure and ground state.", "The magnetic order is undecided, since the lowest states are too close to rank with confidence. The spins lie 7.1 Å or more apart and hardly couple, so they would be paramagnetic at all but the lowest temperatures.", "The gap depends on the order: in r²SCAN+U+rVV10 and on the same k-points, another state, with a net moment of 4.0 μB per formula unit, has a gap that is 0.11 eV narrower."]}, "run_times": {"this_property": ["Our DFT code, r²SCAN+U+rVV10 single point with Bader charges (40 atoms, 36 k-points, spin-polarised): 57 s on 16 vCPUs (AMD EPYC)."]}}